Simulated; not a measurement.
{"formula": "CaCo2P2", "space_group": "I4/mmm", "property": "magnetic ground state among collinear orders", "method": {"name": "r²SCAN", "program": "dft", "known_error": "On metals of V to Ni other than oxides and halides in our tests, it told rightly whether a magnet has a net moment or is an antiferromagnet in 82 of 96, made strong magnets' net moments 14% too large on average, and gave moments to 13 of 22 that have no magnetic order."}, "notes": ["The moments are spins alone, and a site's is that within a sphere whose radius is about 0.4 of its atom's shortest bond.", "The polarisation is averaged over about 0.1 eV.", "Moments that are too large can reverse the polarisation's sign, as they do in iron.", "In our tests r²SCAN made most magnetic metals' net moments too large, a few by over half. A weak moment can be several times too large, and even a large one may not be real."], "caution": "Some of these results are doubtful; see the notes after them.", "structure": {"cell": {"a": 3.84, "c": 9.528}, "sites": [["Ca", "2a", 0, 0, 0], ["Co", "4d", 0, 0.5, 0.25], ["P", "4e", 0, 0, 0.366]], "relaxed_in": "r²SCAN", "starting_structure": "a calculated one from the Materials Project"}, "values": {"magnetic_order": "ferromagnetic", "kind_of_order_is_decided_in_this_method": true, "net_moment_μB_per_formula_unit": 1.41, "magnetisation_T": 0.23, "site_moments_μB": {"Co": 0.73}, "spin_polarisation_at_fermi_level_percent": 21, "list_of_orders": [{"order": "parallel spins", "energy_meV_per_magnetic_atom": 0}, {"order": "spins opposed in none of the Co–Co pairs at 2.72 Å and all at 4.76 Å", "energy_meV_per_magnetic_atom": 7.5}, {"order": "spins opposed in 1/4 of the Co–Co pairs at 2.72 Å and none at 4.76 Å", "energy_meV_per_magnetic_atom": 46}, {"order": "spins opposed in half of the Co–Co pairs at 2.72 Å and all at 4.76 Å", "energy_meV_per_magnetic_atom": 61}, {"order": "spins opposed in all of the Co–Co pairs at 2.72 Å and all at 4.76 Å (0.3 μB on Co)", "energy_meV_per_magnetic_atom": 124}]}, "measured": ["The measured magnetic order is antiferromagnetic, in an A-type pattern, by neutron diffraction, on a powder, at low temperature (quoted by Higa et al., arXiv:1811.03719, 2018).", "The measured ordered moment of its Co atoms is 0.32 μB, by neutron diffraction, on a powder (Reehuis et al., Journal of Alloys and Compounds, 1998).", "A real order can be non-collinear, or repeat over a longer distance than any of the few arrangements that are calculated.", "An ordered moment that is measured by neutrons includes the orbital part, and in an antiferromagnet is lowered by zero-point fluctuations of the spins, while a calculated one is the spin within a sphere.", "Measured: ordered moment 0.32 μB (collapsed tetragonal, powder, for Co, neutron diffraction).", "Measured: ordered moment 0.35 μB (single crystal, for Co, 4.2 K, zero-field 59Co NMR)."], "ground_state": {"method": "r²SCAN", "program": "dft", "energy_above_hull_meV_per_atom": 0}, "notes_on_the_results": {"notes": ["By their coarse meshes of k-points, the list's energies can be several meV off.", "This is the lowest state found from ten collinear starts. The list's distances and energies, per Co, are from rougher runs with fewer k-points, on the structure relaxed from parallel spins. With the full k-points, and relaxed only where that promised a gain, the best other state lies 4.1 meV per Co higher. The list leaves out further states, from +61 up."]}}